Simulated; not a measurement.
{"formula": "La5Mo4O16", "space_group": "P1", "property": "magnetic ground state among collinear orders", "method": {"name": "r²SCAN+U (U = 2.7 eV on Mo)", "program": "dft", "known_error": "On oxides and halides with a U in our tests, it told rightly whether a magnet has a net moment or is an antiferromagnet in 158 of 184, missed measured ordered moments by 0.3 μB on average, and gave an order to 10 of 11 that really have none. Its competing phases and elements may have used one too. Put on one zero, their energies agreed within 0.13 meV per atom in nine of ten, but about one magnetic run in fifty ended in another state."}, "notes": ["The moments are spins alone, and a site's is that within a sphere whose radius is about 0.4 of its atom's shortest bond. That holds only a third to three quarters of a 4d or 5d ion's spin.", "A label such as Mo4 counts that element's sites, in the structure's order.", "The gap in r²SCAN+U may be too narrow, but a U on Mo or W can also open a gap in a crystal that is really a metal.", "With a U, an order of the d orbitals can distort a crystal far more than it really does.", "A U works against bonds between atoms of Mo or W, and favours moments in their place: in our tests with r²SCAN, it removed the pairs of MoO₂'s measured structure, and took the real La₂Mo₂O₇ from 9 to 67 meV per atom above the hull. This crystal has such bonds, so its energy above the hull is probably too high."], "caution": "Some of these results are doubtful; see the notes after them.", "structure": {"cell": {"a": 5.651, "b": 5.66, "c": 10.48, "alpha": 93.53, "beta": 93.95, "gamma": 90.07}, "sites": [["La", "1a", 0, 0, 0], ["La", "1a", 0.0288, 0.5081, 0.724], ["La", "1a", 0.4713, 0.9701, 0.3087], ["La", "1a", 0.5137, 0.0232, 0.7135], ["La", "1a", 0.9593, 0.4819, 0.2972], ["Mo", "1a", 0.4331, 0.4351, 0.1132], ["Mo", "1a", 0.4952, 0.4946, 0.5087], ["Mo", "1a", 0.5557, 0.5557, 0.9021], ["Mo", "1a", 0.9942, 0.9929, 0.5083], ["O", "1a", 0.0701, 0.0762, 0.6816], ["O", "1a", 0.1837, 0.2827, 0.4627], ["O", "1a", 0.2096, 0.2101, 0.1811], ["O", "1a", 0.2219, 0.6846, 0.1478], ["O", "1a", 0.2907, 0.7744, 0.8675], ["O", "1a", 0.2978, 0.8085, 0.5057], ["O", "1a", 0.3038, 0.3085, 0.9426], ["O", "1a", 0.4511, 0.4511, 0.7038], ["O", "1a", 0.5411, 0.5436, 0.3144], ["O", "1a", 0.6822, 0.223, 0.1494], ["O", "1a", 0.6841, 0.6795, 0.07], ["O", "1a", 0.6902, 0.1784, 0.5094], ["O", "1a", 0.7736, 0.2905, 0.8684], ["O", "1a", 0.779, 0.7825, 0.8324], ["O", "1a", 0.8106, 0.7021, 0.5502], ["O", "1a", 0.9199, 0.9158, 0.3329]], "relaxed_in": "r²SCAN+U (U = 2.7 eV on Mo)", "starting_structure": "a calculated one from the Materials Project"}, "values": {"magnetic_order": "ferrimagnetic", "kind_of_order_is_decided_in_this_method": true, "net_moment_μB_per_formula_unit": 3.0, "magnetisation_T": 0.1, "site_moments_μB": {"Mo4": -0.47, "Mo2": 1.65, "Mo1": -0.09, "Mo3": 0.58, "O1": 0.04, "O16": 0.04, "O14": 0.03, "O8": 0.04, "O9": 0.04}, "list_of_orders_from_another_structure_or_filling": [{"order": "spins opposed in all of the Mo–Mo pairs at 4.00 Å, 1/5 at 5.66 Å and none at 7.04 Å", "energy_meV_per_magnetic_atom": -11.7}, {"order": "spins opposed in half of the Mo–Mo pairs at 4.00 Å, all at 5.66 Å and all at 7.04 Å", "energy_meV_per_magnetic_atom": -8.3}, {"order": "spins opposed in half of the Mo–Mo pairs at 4.00 Å, half at 5.66 Å and none at 7.04 Å", "energy_meV_per_magnetic_atom": -6.5}, {"order": "spins opposed in half of the Mo–Mo pairs at 4.00 Å, half at 5.66 Å and all at 7.04 Å", "energy_meV_per_magnetic_atom": -6.4}, {"order": "parallel spins", "energy_meV_per_magnetic_atom": 0}]}, "ground_state": {"method": "r²SCAN+U", "program": "dft", "energy_above_hull_meV_per_atom": 19}, "notes_on_the_results": {"notes": ["By their coarse meshes of k-points, the list's energies can be several meV off.", "The runs in the list of orders had another structure, spin state or filling of the orbitals than the ground state, so their energies don't measure the coupling of its spins.", "The crystal's relaxation began in space group P-1 with 25 atoms in the primitive cell, and didn't keep that symmetry.", "Spins are opposed in all of the Mo2–Mo4 pairs at 4.00 Å and in none of the Mo2–Mo3 pairs at 4.11 Å. The pairs that O bridges at over 140° are Mo–O–Mo at 4.00 Å (146 to 153°), all opposed; and Mo–O–Mo at 4.11 Å (148°), all parallel.", "This is the lowest state found from 13 collinear starts. The list's distances and energies, per magnetic atom, are from rougher runs with fewer k-points, on the structure to which parallel spins first relaxed. The order that ends lowest has all at 4.00 Å, 1/7 at 5.66 Å and none at 7.04 Å opposed. With the two compared states relaxed and with the full k-points, this state lies 15.2 meV per magnetic atom below parallel spins. The list leaves out further states, from −6.4 up. The atoms that count as magnetic here are 3/4 of the Mo.", "Parallel spins gain 20 meV per magnetic atom by a distortion that changes the crystal's symmetry, to which an opposed order led, and the comparison allows for that.", "The electrons with a U may settle in several states, and this is the lowest that a search found in this cell. The orbitals with a U have less symmetry than the starting structure, and the atoms were free to follow."]}}